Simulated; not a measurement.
{"formula": "La2SnO2S3", "space_group": "Pnma", "property": "thermal expansion", "method": {"name": "the quasi-harmonic approximation to first order (Grüneisen's relation), by finite displacements in r²SCAN", "program": "The DFT code for the forces and stresses, with our own scripts for the phonons and their sums", "known_error": "In our test of r²SCAN on 31 insulators without moments, mostly simple and all bonded in three dimensions, the mean coefficient near 300 K was typically 9% from the measured one, and nine in ten were within 20%, while the seven whose axes were compared, all uniaxial, were typically 1 × 10⁻⁶/K off along an axis and 4 at worst, which a crystal that expands more may exceed."}, "notes": ["The phonons are frozen waves at one special wavevector, in a supercell of 64 atoms, with the crystal pulled and pushed by up to 0.8%.", "The modes and the stiffness are kept as at 0 K, so above 300 K a real crystal's coefficient usually rises further than these do.", "The full quasi-harmonic approximation, which lets the crystal soften as it swells, tends to overshoot in insulators. Here it takes each frequency as a straight line in the strain, which raised its value by 1 to 8% in our test on seven cubic crystals.", "In our test, a finer set of wavevectors typically moved the Grüneisen parameter of a group of modes by under 0.1, but by up to 0.4, and its mean frequency by up to 6%.", "Left out are defects, melting and other changes of phase, and any anharmonicity beyond the modes' shift with strain.", "A mean coefficient is over the directions, and at one temperature unless a range is named. The bulk moduli are Reuss's bound. Those at 0 and 300 K are the static lattice's at those temperatures' volumes, so they have only the softening that comes from swelling. The modes are grouped by frequency, and their Grüneisen parameters are weighted by heat capacity. Those, the thermal pressures and any compliances are at the volume of 0 K with zero-point motion, and the mean coefficient is the thermal pressure over three times the modulus there.", "The values leave out spin–orbit coupling.", "The remaining notes are on the crystal's structure and ground state.", "The gap in r²SCAN is typically 20 to 30% too narrow, by our tests."], "caution": "Some of these results are doubtful; see the notes after them.", "values": {"mean_linear_expansion_at_300_K_1e-6_per_K": 13.1, "expansion_by_axis_at_300_K_1e-6_per_K": {"a": 10.4, "b": 17.6, "c": 11.4}, "thermal_pressure_by_axis_at_300_K_MPa_per_K": {"a": 2.6, "b": 2.8, "c": 2.5}, "compliances_at_0_K_per_TPa": {"S11": 8.42, "S22": 12.3, "S33": 9.66, "S12": -3.28, "S13": -0.92, "S23": -3.53}, "mean_linear_expansion_by_temperature_1e-6_per_K": {"100 K": 9.1, "200 K": 12.1, "300 K": 13.1, "400 K": 13.6, "500 K": 13.8, "700 K": 14.0, "1000 K": null, "1300 K": null}, "mean_linear_expansion_from_300_to_1000_K_1e-6_per_K": null, "fully_quasi_harmonic_expansion_at_300_K_1e-6_per_K": 14.7, "mean_gruneisen_parameter_at_300_K": 1.5, "mean_frequency_by_third_of_the_modes_cm-1": {"lowest": 92, "middle": 207, "highest": 374}, "gruneisen_parameter_by_third_of_the_modes": {"lowest": 2.1, "middle": 1.4, "highest": 0.9}, "part_of_mean_expansion_by_third_of_the_modes_1e-6_per_K": {"lowest": 6.8, "middle": 4.1, "highest": 2.2}, "thermal_pressure_at_300_K_MPa_per_K": 2.6, "zero_point_swelling_percent_of_volume": 0.53, "volume_at_300_K_Å3_per_atom": 21.06, "density_at_300_K_g_per_cm3": 5.17, "static_bulk_modulus_GPa": 68, "bulk_modulus_at_0_K_GPa": 67, "bulk_modulus_at_300_K_GPa": 65, "heat_capacity_at_constant_pressure_at_300_K_J_per_K_mol_atoms": 22.6, "specific_heat_at_300_K_J_per_g_K": 0.344}, "measured": ["Measured on (LaO)4Sn2S6 (orthorhombic): density 5.37 g/cm³ (single crystal, calculated from lattice parameters)."], "structure": {"cell": {"a": 5.895, "b": 19.173, "c": 5.882}, "sites": [["La", "8d", 0.248, 0.063, 0.0017], ["Sn", "4c", 0.3462, 0.25, 0.4294], ["O", "8d", 0.0007, 0.0004, 0.7487], ["S", "4c", 0.2574, 0.25, 0.0186], ["S", "8d", 0.2437, 0.1339, 0.5128]], "relaxed_in": "r²SCAN", "starting_structure": "a calculated one from the Materials Project"}, "ground_state": {"method": "r²SCAN", "program": "dft", "energy_above_hull_meV_per_atom": 0, "magnetic_order": "none"}, "notes_on_the_results": {"notes": ["The wavevectors were chosen by the learned potential PET-MAD, which gives 11.8 × 10⁻⁶/K for the mean coefficient, on a structure that the potential relaxed and DFT didn't. In our tests on smaller cells such a set typically missed a denser one's mean coefficient by 1%, and one time in ten by 4%, and an axis by three times as much.", "By 1000 K its length along an axis has changed by over 1.7%, beyond which this first-order theory isn't trusted. At face value, and if the crystal stays solid, its mean coefficients in 10⁻⁶/K are 14.1 at 1000 K, 14.1 at 1300 K and an average of 13.8 from 300 to 1000 K, none of which is counted as a result.", "No mode at these wavevectors has a negative Grüneisen parameter.", "In DFT the crystal passes our test of stability at the wavevectors that give these numbers, near the volume that zero-point motion gives it. It is stable throughout the zone in the learned potentials PET-MAD and PET-OMat, on structures that the potentials relaxed and DFT didn't.", "A separate calculation of its harmonic spectrum, by frozen waves, found no imaginary mode at its own wavevectors."]}, "run_times": {"this_property": ["The learned potential PET-MAD, relaxation, and quasi-harmonic phonons in supercells (32-atom unit cell): 4.2 min on 16 vCPUs (Intel Xeon).", "The learned potential PET-OMat, relaxation, and quasi-harmonic phonons in supercells (32-atom unit cell): 3.1 min on 16 vCPUs (Intel Xeon).", "r²SCAN single point, 42 runs (32 atoms, 32 k-points): 53 s to 1.7 min each on 4 vCPUs, summing to 55 min.", "r²SCAN single point, 72 runs (64 atoms, 24 k-points): 1.7 to 4.4 min each on 16 vCPUs, summing to 2.9 h.", "Together these used 52 vCPU-hours."]}}